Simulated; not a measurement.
{"formula": "Mg4AuGa", "space_group": "P4/mmm", "property": "Bader charges", "method": {"name": "r²SCAN, with Bader's analysis of the density", "program": "our DFT code", "known_error": "In our tests on over 100 crystals, our DFT code's and VASP's mean charges of an element differed by 0.01 e in the median, and by about 0.3 e at most, in perchlorates, where our DFT code's match a calculation with all the electrons."}, "notes": ["A Bader charge is not an oxidation state: in a salt it's usually smaller, and in an alloy it also counts how the atoms share the space.", "Our own script averages the atoms' charges, and gives any maximum of the density on a bond between two like atoms of a non-metal or metalloid to those atoms.", "Electrons between the atoms, as in an electride, count as an atom's unless the density has a maximum there.", "The values leave out spin–orbit coupling."], "structure": {"cell": {"a": 4.547, "c": 6.394}, "sites": [["Mg", "4i", 0, 0.5, 0.2485], ["Au", "1a", 0, 0, 0], ["Ga", "1d", 0.5, 0.5, 0.5]], "relaxed_in": "r²SCAN", "starting_structure": "a calculated one from the Alexandria database"}, "values": {"mean_charges_e": {"Mg": 1.46, "Au": -3.01, "Ga": -2.84}, "mean_basin_volumes_Å3": {"Mg": 8.1, "Au": 50.5, "Ga": 49.1}}, "ground_state": {"method": "r²SCAN", "program": "our DFT code", "energy_above_hull_meV_per_atom": 81, "magnetic_order": "none"}, "run_times": {"this_property": ["Our DFT code, r²SCAN single point with Bader charges (6 atoms, 640 k-points): 15 s on 4 vCPUs (AMD EPYC)."]}}